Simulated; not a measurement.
{"formula": "Ca2VO4Cl", "space_group": "Pbcm", "property": "point defect", "of": {"defect": "La on Ca's site", "site": ["Ca", "4d", 0.3603, 0.528, 0.25]}, "method": {"name": "r²SCAN supercell at one k-point, searched from several starting structures in PBEsol, relaxed in VASP, given its energies by single points in our DFT code, corrected for its size, and set against HSE06's band edges", "program": "VASP 6.6.1 for the supercells' structures, with our DFT code for their energies, our DFT code for the band edges and the permittivity, and pydefect 0.10.1 for the correction", "known_error": "Twenty donors' levels were 0.15 eV from measured ones on average, but the seven deeper than 0.1 eV were 0.4 off and the worst 1.4; formation energies were 0.5 eV off for Schottky and Frenkel pairs, nearly all in halides, and a like calculation of neutral oxygen vacancies was 0.8 eV off. All those tests but the oxygen vacancies' had VASP's energies for the supercells, and not our DFT code's. The cells weren't relaxed again in our DFT code, which would usually change the energies only slightly. A capture's relaxation and emission peak are more sensitive to that."}, "notes": ["Where La has a partly filled d or f shell, its levels are less sure, since r²SCAN misplaces such a shell.", "Each charge's spin was chosen at a k-point that splits degenerate levels, and in PBEsol unless another came close there, so a higher one may be the true one. Only the nearest neighbours are listed, so longer bonds may be left out. In such a compound of V, HSE06's gap may be too wide as well as too narrow, and the levels' depths err with it. The edges' error also passes into the formation energies of charged states, and of those with a shallow or localised carrier.", "The remaining notes are on the crystal's structure and ground state.", "In our tests on thirteen oxides of pentavalent V, the gap in r²SCAN was from 13% narrower than the measured one to 30% wider, and more often wider."], "caution": "Some of these results are doubtful; see the notes after them.", "values": {"host_band_gap_eV": 4.93, "stable_charges": [1, 0], "further_charges_may_be_stable": true, "transition_levels": [{"charges": "+1/0", "above_valence_band_eV": 4.02, "below_conduction_band_eV": 0.91}], "formation_energy_with_fermi_level_at_valence_band_top_eV": {"+1": -3.19, "0": 0.83}, "formation_energy_with_fermi_level_in_mid_gap_eV": -0.73, "growth_for_these_energies": {"favours_the_defect": "most", "chemical_potentials_from_elements_at_0_K_eV": {"La": -3.56, "Ca": -2.41}, "in_equilibrium_with": ["solid LaOCl from the Materials Project", "solid LaVO₃"]}, "unpaired_electrons": {"+1": 0, "0": 1}, "capture_of_a_carrier": {"charge_before": 0, "captures": "hole", "zero_phonon_line_eV": 4.02, "relaxation_energy_eV": 0.72, "mean_phonon_energy_meV": 78, "huang_rhys_factor": 9.2, "classical_barrier_to_nonradiative_capture_eV": 3.81, "emission_peak_if_radiative_eV": 3.3, "emission_width_at_300_K_eV": 0.58}}, "structure": {"cell": {"a": 6.291, "b": 7.13, "c": 11.036}, "sites": [["Ca", "4c", 0.1207, 0.25, 0], ["Ca", "4d", 0.3603, 0.528, 0.25], ["V", "4c", 0.6258, 0.25, 0], ["O", "8e", 0.2107, 0.5651, 0.0286], ["O", "8e", 0.464, 0.231, 0.624], ["Cl", "4d", 0.0146, 0.808, 0.25]], "relaxed_in": "r²SCAN", "starting_structure": "a measured one from the Crystallography Open Database"}, "ground_state": {"method": "r²SCAN", "program": "our DFT code", "energy_above_hull_meV_per_atom": 0, "magnetic_order": "none"}, "notes_on_the_results": {"notes": ["Charges from +1 to −3 were calculated, in a supercell of 64 atoms whose images lie 9.5 Å apart. There, at one mean-value k-point, away from Γ, VASP relaxed 20 defect structures with PBEsol, and then, with r²SCAN, the best at each charge that the defect held. A relaxation stops, often at its first step in the second functional, once it is predicted to gain under 4 meV more in the first or 8 meV in the second, and that gain is counted. One that runs out of steps may have up to 50 meV left. The size correction (after Kumagai and Oba) uses a static permittivity of 8.7 to 11.1 by axis. Of two sites it is on the one that is lowest at a charge of +1, by 0.08 eV in PBEsol. Its other charges were started only there, and on another site its levels may differ.", "Aligned by the mean electrostatic potential, HSE06's valence-band top lies 0.56 eV below r²SCAN's, and its conduction-band bottom 0.55 eV above r²SCAN's, whose gap is 3.82 eV with the supercell's settings. Unless it is said below, a deep level stays put while those edges move, so its depth changes by that edge's shift.", "The formation energies and levels are from single points in our DFT code with r²SCAN, at the same k-point, on the structures that VASP relaxed: the perfect cell's and the defect's at charges of +1, 0 and −1. The elements' energies are our DFT code's too, as the chemical potentials are. The structures, the spins, the orbitals that decide which states count and the relaxation that follows a capture are VASP's. So are r²SCAN's own gap and band edges above, and the energy by which the perfect crystal traps a carrier, which therefore compares only roughly with the energies here.", "At a charge of +1, it has 6 O at 2.43 to 2.59 Å and 2 Cl at 2.87 to 2.95 Å, where Ca had 6 O at 2.40 to 2.63 Å and 2 Cl at 2.83 to 2.95 Å. At a charge of 0, with one unpaired electron and 93% of the atoms' spin on two V, it has 6 O at 2.45 to 2.56 Å and 2 Cl at 2.92 to 2.99 Å, where Ca had 6 O at 2.40 to 2.63 Å and 2 Cl at 2.83 to 2.95 Å. At a charge of −1, with two unpaired electrons and 94% of the atoms' spin on two V, it has 6 O at 2.43 to 2.50 Å and 2 Cl at 2.95 to 3.02 Å, where Ca had 6 O at 2.40 to 2.63 Å and 2 Cl at 2.83 to 2.95 Å.", "At a charge of 0 the defect can capture a hole from the valence-band top, which frees 4.02 eV. The atoms then move, by 1.7 amu^½ Å in mass-weighted distance, and give 0.72 eV to phonons, so the emission peaks at 3.30 eV. Of that relaxation, 0.35 eV is the correction for the cell's size, mostly for the ions' polarisation beyond it. The motion and its forces are only those within the cell. By the forces that set off that motion, the phonons' mean energy is 78 meV, and so the Huang–Rhys factor is 9.2. That makes the band 0.56 eV wide at half its height in the cold, and 0.58 eV at 300 K. The two states' parabolas cross 3.8 eV up, which is the classical barrier to capture without light. Any error in HSE06's gap passes into these energies. Stiff modes rule the phonons' mean energy, so the Huang–Rhys factor is a lower bound. The hole is taken from its band's edge, though by this method it first traps itself in this crystal, by 0.81 eV, which would lower the zero-phonon line by as much. In our tests in GaN, this method's emission peaks were 0.15 to 0.9 eV too low.", "At a charge of −1, but for the move of the conduction-band bottom to HSE06's, electrons are bound hardly more deeply than in the perfect crystal, if at all, and may lie on the host. So that charge isn't counted. Whether a charge more negative than 0 is stable isn't known, since that turns on an energy that this method can't give.", "These numbers aren't settled, and are only for information. With the Fermi level at the valence-band top, the formation energy came out at 5.05 eV at a charge of −1. Counted from the valence-band top, the runs put the level (0/−1) at 4.22 eV.", "Cl₂ and O₂ are taken as no richer than at 1000 K and 1 bar, and all else is at 0 K. With the Fermi level less than 3.19 eV above the valence-band top its energy is below zero, so it would form until it had pushed the Fermi level back."]}, "run_times": {"this_property": ["Our DFT code, r²SCAN single point (32 atoms, 24 k-points): 44 s on 4 vCPUs (Intel Xeon).", "Our DFT code, HSE06 single point with band energies (32 atoms, 12 k-points, bands at 1 k-point): 3.4 min on 16 vCPUs (Intel Xeon).", "Our DFT code, r²SCAN single point with band energies (32 atoms, 54 k-points, bands at 4 k-points): 11 s on 16 vCPUs (Intel Xeon).", "Our DFT code, r²SCAN DFPT Γ-point phonons, permittivity and Born charges with their ground state (32 atoms, 24 k-points, further k-points of its own for the field's response): 2.1 min on 16 vCPUs (Intel Xeon).", "pydefect, finite-size charge corrections, 22 runs: 2 to 3 s each on 4 vCPUs (AMD EPYC), summing to 53 s.", "Our DFT code, r²SCAN single point, 4 runs (64 atoms, 1 k-point): from 46 s to 2.5 min (spin-polarised, charged cell) on 4 vCPUs (Intel Xeon), summing to 6.9 min.", "Its runs, timed or not, include those on the perfect crystal, and any on an element, but not those behind its hull of competing phases."]}}